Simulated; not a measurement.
{"formula": "WSeS", "space_group": "P-6m2", "property": "point defect", "of": {"defect": "V on W's site", "site": ["W", "1a", 0, 0, 0]}, "method": {"name": "r²SCAN+rVV10 supercell at one k-point, searched from several starting structures in PBEsol, corrected for its size, and set against HSE06's band edges", "program": "VASP 6.6.1, with our DFT code for the band edges and the permittivity, and pydefect 0.10.1 for the correction", "known_error": "Twenty-nine levels of Ti to Cu, nearly all in tetrahedral semiconductors, were 0.2 eV from measured ones on average, but both in gaps of over 3.5 eV were 0.8 too high; formation energies were 0.5 eV off for Schottky and Frenkel pairs, nearly all in halides, and a like calculation of neutral oxygen vacancies was 0.8 eV off."}, "notes": ["Charges from +1 to −1 were calculated, in a supercell of 54 atoms whose images lie 9.7 Å apart. There, at one mean-value k-point, away from Γ, VASP relaxed 15 defect structures with PBEsol, and then, with r²SCAN+rVV10, the best at each charge that the defect held. A relaxation stops, often at its first step in the second functional, once it is predicted to gain under 4 meV more in the first or 8 meV in the second, and that gain is counted. One that runs out of steps may have up to 50 meV left. The size correction (after Kumagai and Oba) uses a static permittivity of 6.0 to 14.1 by axis. Of two sites it is on the one that is lowest at a charge of +1, by 0.23 eV in PBEsol. Its other charges were started only there, and on another site its levels may differ.", "Only the nearest neighbours are listed, so longer bonds may be left out.", "The remaining notes are on the crystal's structure and ground state.", "With spin–orbit coupling a gap in r²SCAN+rVV10 is usually too narrow, so it needn't be nearer the real one than the gap without."], "caution": "Some of these results are doubtful; see the notes after them.", "structure": {"cell": {"a": 3.232, "c": 12.826}, "sites": [["W", "1a", 0, 0, 0], ["W", "1d", "1/3", "2/3", 0.5], ["Se", "2g", 0, 0, 0.3682], ["S", "2h", "1/3", "2/3", 0.1203]], "relaxed_in": "r²SCAN+rVV10", "starting_structure": "a calculated one from the Alexandria database"}, "values": {"host_band_gap_eV": 1.18, "stable_charges": [0, -1], "further_charges_may_be_stable": true, "transition_levels": [{"charges": "0/-1", "above_valence_band_eV": 0.09, "below_conduction_band_eV": 1.09, "kind": "shallow acceptor"}], "formation_energy_with_fermi_level_at_valence_band_top_eV": {"0": 0.43, "-1": 0.53}, "formation_energy_with_fermi_level_in_mid_gap_eV": -0.06, "growth_for_these_energies": {"favours_the_defect": "most", "chemical_potentials_from_elements_at_0_K_eV": {"V": -2.55, "W": -1.82}, "in_equilibrium_with": ["the phases into which the crystal would decompose, in its place", "solid WSe₂ from the Materials Project", "solid V₅Se₈ from the Materials Project", "solid V₂Se₉ from the Materials Project"]}}, "ground_state": {"method": "r²SCAN+rVV10", "program": "our DFT code", "energy_above_hull_meV_per_atom": 13, "magnetic_order": "none"}, "notes_on_the_results": {"notes": ["Aligned by the mean electrostatic potential, HSE06's valence-band top lies 0.21 eV below r²SCAN+rVV10's, and its conduction-band bottom 0.10 eV above r²SCAN+rVV10's, whose gap is 0.87 eV with the supercell's settings. These values leave out spin–orbit coupling, which narrows the ground state's gap by 0.11 eV. Unless it is said below, a deep level stays put while those edges move, so its depth changes by that edge's shift.", "The level (0/−1) is shallow: no deeper state of its hole was found by a search that began in PBEsol, and a hydrogen-like model with a calculated band mass of 0.74 free-electron masses binds it by roughly 0.09 eV.", "At a charge of −1, it has 6 S at 2.37 Å, where W had 6 S at 2.42 Å.", "These energies put the crystal 13 meV per atom above its competing phases of other formulas, which is within the functional's error, so it is taken as level with them, which narrows the chemical potentials' range or fixes them.", "Where V has a partly filled d or f shell, its levels are less sure, since r²SCAN misplaces such a shell. At a charge of +1 the defect misses being stable only because an empty level with a wide orbital is taken to move with the valence-band top. If that level is really the defect's own, the defect may turn positive in the gap after all.", "With the Fermi level at the valence-band top, the formation energy is 0.71 eV at a charge of +1. By these runs that charge is never stable, and in a larger cell the defect may not keep it.", "With the Fermi level less than 0.65 eV below the conduction-band bottom its energy is below zero, so it would form until it had pushed the Fermi level back.", "The remaining notes are on the crystal's structure and ground state.", "The crystal's relaxation began in space group P3m1 with 6 atoms in the primitive cell, and ended within 0.03 Å of the higher symmetry of space group P-6m2.", "At its size, the gap in r²SCAN+rVV10 is typically 20 to 40% too narrow, by our tests, and can be under half the real one."]}, "run_times": {"this_property": ["Our DFT code, r²SCAN single point, 2 runs (6 atoms): 5 s (98 k-points) and 6 s (432 k-points) on 4 vCPUs (AMD EPYC).", "Our DFT code, r²SCAN single point with band energies, 3 runs (6 atoms): from 6 s (243 k-points, bands at 4 k-points) to 14 s (300 k-points, bands at 124 k-points) on 4 vCPUs (AMD EPYC), summing to 28 s.", "Our DFT code, HSE06 single point with band energies (6 atoms, 243 k-points, bands at 1 k-point): 45 s on 16 vCPUs (AMD EPYC).", "Our DFT code, HSE06 single point (6 atoms, 243 k-points): 25 s on 16 vCPUs (AMD EPYC).", "Our DFT code, r²SCAN DFPT Γ-point phonons, permittivity and Born charges with their ground state (6 atoms, 300 k-points, further k-points of its own for the field's response): 20 s on 16 vCPUs (AMD EPYC).", "pydefect, finite-size charge corrections, 14 runs: 2 to 4 s each on 4 vCPUs, summing to 37 s.", "Its runs, timed or not, include those on the perfect crystal, and any on an element, but not those behind its hull of competing phases."]}}